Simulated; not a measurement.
{"formula": "CaRh2P2", "space_group": "I4/mmm", "property": "phonon spectrum", "method": {"name": "harmonic phonons by finite displacements in r²SCAN", "program": "The DFT code for the forces and phonopy 4.13 for the interpolation, with our own scripts for the force constants and sums", "known_error": "In our tests on crystals that r²SCAN makes metals without moments, the entropy at 298 K was typically 2% from the measured one and at worst 13% too low (13 crystals), the highest optical frequency at Γ, without any longitudinal shift, typically 4% and at worst 14% (14), and the zone's boundary wasn't tested."}, "notes": ["The force constants are from frozen waves at 10 distinct wavevectors, on a superlattice that is at least 11 Å across.", "The electrons are smeared by 0.15 eV, which weakens any anomaly that comes from the Fermi surface.", "The sums over the modes are given whether or not the crystal survives to each temperature, and leave out anharmonicity, thermal expansion and the electrons' part.", "The k-points can move a metal's low modes far: in our tests a denser mesh raised one by half in one metal, and made a large imaginary one real in another.", "An instability that the Fermi surface causes between the calculated wavevectors could be missed, as could a weak one to a uniform strain.", "The Debye temperature is that of a Debye spectrum with the same mean frequency, and can lie far from the usual one, which rests on the sound waves.", "The dispersion's lines are in the reciprocal axes of the conventional cell, and run from Γ up to the wave that doubles the primitive cell. A point with * is interpolated, which is least sure for the lowest branches, and can make a real mode imaginary.", "Wavevectors q are in the reciprocal axes of the conventional cell.", "The remaining notes are on the crystal's structure and ground state.", "A real form can lie above another if it is made at high pressure or temperature. DFT can also misrank two forms, as r²SCAN puts rutile above anatase, and hcp Co above bcc."], "structure": {"cell": {"a": 4.009, "c": 9.684}, "sites": [["Ca", "2a", 0, 0, 0], ["Rh", "4d", 0, 0.5, 0.25], ["P", "4e", 0, 0, 0.3843]], "relaxed_in": "r²SCAN", "starting_structure": "a calculated one from the Materials Project"}, "values": {"has_imaginary_modes": false, "highest_frequency_cm-1": 409, "optical_frequencies_at_gamma_cm-1": [88, 174, 174, 201, 201, 220, 259, 278, 278, 295, 295, 409], "frequencies_at_zone_boundary_cm-1": {"q = (0, 0, 1)": [80, 80, 124, 138, 161, 161, 196, 196, 210, 279, 279, 288, 288, 317, 349], "q = (1/2, 0, 1/2)": [102, 118, 144, 150, 157, 164, 190, 202, 212, 251, 269, 285, 288, 308, 354], "q = (1/2, 1/2, 0)": [119, 120, 121, 123, 169, 181, 182, 219, 220, 266, 289, 297, 304, 337, 351]}, "dispersion_cm-1": {"(ζ, 0, 0)": {"ζ = 0": [0, 0, 0, 88, 174, 174, 201, 201, 220, 259, 278, 278, 295, 295, 409], "ζ = 1/4*": [69, 84, 92, 114, 180, 184, 188, 191, 215, 246, 274, 277, 293, 317, 374], "ζ = 1/2": [106, 111, 141, 150, 157, 158, 188, 205, 209, 250, 263, 276, 286, 328, 340], "ζ = 3/4*": [108, 111, 120, 124, 173, 178, 181, 190, 205, 277, 277, 280, 297, 324, 326], "ζ = 1": [80, 80, 124, 138, 161, 161, 196, 196, 210, 279, 279, 288, 288, 317, 349]}, "(ζ, ζ, 0)": {"ζ = 0": [0, 0, 0, 88, 174, 174, 201, 201, 220, 259, 278, 278, 295, 295, 409], "ζ = 1/8*": [45, 50, 91, 95, 175, 184, 187, 201, 218, 250, 274, 281, 301, 302, 390], "ζ = 1/4": [82, 91, 109, 154, 159, 177, 194, 195, 214, 245, 275, 287, 307, 321, 356], "ζ = 3/8*": [108, 114, 120, 129, 176, 180, 185, 205, 217, 257, 288, 289, 307, 340, 342], "ζ = 1/2": [119, 120, 121, 123, 169, 181, 182, 219, 220, 266, 289, 297, 304, 337, 351]}, "(0, 0, ζ)": {"ζ = 0": [0, 0, 0, 88, 174, 174, 201, 201, 220, 259, 278, 278, 295, 295, 409], "ζ = 1/4*": [30, 30, 52, 94, 172, 172, 201, 201, 219, 260, 278, 278, 295, 295, 404], "ζ = 1/2": [56, 56, 98, 106, 168, 168, 200, 200, 216, 269, 278, 278, 294, 294, 390], "ζ = 3/4*": [74, 74, 119, 127, 163, 163, 198, 198, 212, 278, 278, 290, 290, 294, 368], "ζ = 1": [80, 80, 124, 138, 161, 161, 196, 196, 210, 279, 279, 288, 288, 317, 349]}}, "density_of_states": {"bin_width_cm-1": 25, "percent_of_modes": [0, 0, 1, 4, 15, 6, 7, 15, 11, 2, 7, 16, 7, 6, 2, 1, 0]}, "mean_frequency_cm-1": 213, "mean_frequency_by_element_cm-1": {"Ca": 197, "Rh": 149, "P": 284}, "debye_temperature_of_the_mean_frequency_K": 409, "widest_gap_cm-1": 9, "branch_groups": [{"branches": 9, "range_cm-1": [0, 235], "kinetic_energy_percent": {"Rh": 61, "Ca": 31}}, {"branches": 6, "range_cm-1": [244, 409], "kinetic_energy_percent": {"P": 88}}], "zero_point_energy_meV_per_atom": 39.6, "vibrational_free_energy_meV_per_atom": {"50 K": 39, "100 K": 37, "200 K": 23, "298 K": 0, "600 K": -115, "1000 K": -326}, "vibrational_entropy_J_per_K_mol_atoms": {"50 K": 1.6, "100 K": 7.3, "200 K": 18.9, "298 K": 27.5, "600 K": 44.1, "1000 K": 56.6}, "isochoric_heat_capacity_J_per_K_mol_atoms": {"50 K": 4.3, "100 K": 12.6, "200 K": 20.3, "298 K": 22.6, "600 K": 24.3, "1000 K": 24.7}, "isochoric_specific_heat_at_298_K_J_per_g_K": 0.368, "mean_on_site_force_constant_N_per_m": {"Ca": 95, "Rh": 152, "P": 154}, "rms_displacement_along_one_axis_at_298_K_Å": {"Ca": 0.077, "Rh": 0.069, "P": 0.068}, "rms_displacement_along_one_axis_at_0_K_Å": {"Ca": 0.047, "Rh": 0.035, "P": 0.046}, "rms_displacement_by_axis_at_298_K_Å": {"Ca": {"c": 0.074, "perpendicular to c": 0.079}, "Rh": {"c": 0.077, "perpendicular to c": 0.065}, "P": {"c": 0.069, "perpendicular to c": 0.068}}}, "ground_state": {"method": "r²SCAN", "program": "dft", "energy_above_hull_meV_per_atom": 32, "magnetic_order": "none"}, "notes_on_the_results": {"notes": ["The zone's boundary is listed only where a wave doubles the cell. The softest mode there has 89% of its kinetic energy on Rh and 11% on P, and moves the atoms mostly perpendicular to c. Rh moves furthest.", "The remaining notes are on the crystal's structure and ground state.", "The crystal lies 32 meV per atom above another structure of this formula, one built by analogy with a form of CaIr₂P₂, in space group P3_221."]}, "run_times": {"this_property": ["r²SCAN single point (5 atoms, 1,152 k-points): 9 s on 4 vCPUs (AMD EPYC).", "r²SCAN single point, 35 runs: from 9 s (5 atoms, 1,152 k-points) to 2.6 min (20 atoms, 288 k-points) on 16 vCPUs, summing to 24 min.", "phonopy, phonon spectrum and thermal properties from given force constants (5 atoms): 3 s on 4 vCPUs (Intel Xeon).", "phonopy, phonon density of states from given force constants (5 atoms): 1 s on 4 vCPUs (Intel Xeon).", "phonopy, phonon dispersion from given force constants (5 atoms): 2 s on 4 vCPUs (Intel Xeon).", "Together these used 6.3 vCPU-hours."]}}